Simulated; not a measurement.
{"step": "WOF3* → WOF2* + F*", "face": "tetragonal WSi₂(112)", "about": "Part of a network of reactions for the thermal atomic layer deposition of WSi2 on itself. The slab was cut from the crystal at rev-vdW-DF2's lattice (a = 3.226, c = 7.858 Å), and is 8.4 Å thick, with its lowest 57% of atoms held and Si outermost. In rev-vdW-DF2 it had the lowest surface energy of 19 endings of 9 low-index faces that aren't polar, each in its smallest cell, at chemical potentials midway between those of the film's equilibria with its two neighbouring solids. In rev-vdW-DF2's tests of this slab with Cl, CO and an adatom, a finer k-mesh than the energies' moved an energy of adsorption by up to 0.005 eV (0.3%), a wider cell (where the site was the same) by 0.04 eV (2.4%), and more held layers by 0.09 eV (5.5%), where the percentages are of those energies' mean size. Its outer atoms shift off their symmetric places, in patterns that lie within 0.02 eV a cell of one another. The film is taken to be this form of the crystal, though it may grow in another, or be amorphous.", "method": "Plane-wave PAW DFT in our DFT code. rev-vdW-DF2 made the structures and vibrations, from starts that learned potentials proposed, and r²SCAN+rVV10, optB88-vdW and RPBE are single points on those structures. optB88-vdW is close kin to rev-vdW-DF2, so their agreement shows little, and RPBE has no dispersion, so it binds large fragments too weakly. A star marks what is adsorbed. Each fragment is alone in its cell on a clean face, where a film that grows is crowded and rough. Energies are electronic, with no zero-point energy unless they say so. The slab is W24Si60, with its lowest 48 atoms held, in a cell of 1.24 nm² by 25 Å, with a dipole correction. Its k-mesh is 2×2 shifted for structures and 3×3 for energies, which are extrapolated from a Gaussian smearing of 0.2 eV. Each energy had a search for lower electronic states. rev-vdW-DF2's also tested for a magnet, and the other methods have spin only where it found one. Wavenumbers are with the slab held still, so by the reduced mass the stretch of a bond to one of its atoms is too low, by up to about half where that atom is much the lighter. Reactants and products are each at their lowest found, and apart, from runs that aren't among those timed here. Atoms count as bonded within 1.22 times the sum of their covalent radii plus 0.1 Å, and hollows of different stacking aren't told apart.", "search": "The learned potential PET-MAD began 18 scans and 40 guesses with the bonds half made, and refined the lowest, which it also tried at 24 other places. Another learned potential climbed from 32 copies of the lowest tops. DFT tried 2 of the lowest paths, and a lower one may exist. Moves between sites and conformers are taken to be faster than the step. One calculator jumped between all these structures, which is the likely cause of any warning on its trajectory's energy.", "known_errors": ["Against 15 barriers of small molecules on Ru, Rh, Ir and NiAl, derived from measurements (three are those of functionals that match molecular beams, one of them RPBE), the mean absolute error was 0.41 eV (46% of the mean size) in rev-vdW-DF2, 0.50 (55%) in r²SCAN+rVV10, 0.35 (39%) in optB88-vdW and 0.16 (18%) in RPBE. On average rev-vdW-DF2 put the 7 from the gas 0.56 eV (77%) too low, the 5 splittings on the surface 0.29 eV (31%) too low and the 3 recombinations 0.28 eV (22%) too high. In rev-vdW-DF2, 29 differences between them of over 0.2 eV (0.87 on average) were 58% off, and 86% had the right sign. So rev-vdW-DF2 missed our pass mark (0.2 eV and 25%, with differences under 50% off and 85% right in sign). RPBE met it. Trends between faces are barely tested. No measured case had a halogen, a precursor or a large ligand, or was on Mo or a silicide.", "In all 26 whole reactions that were checked against tabulated enthalpies (of metal halides, carbonyls and RuO₄), all four methods put the way from the gaseous precursor to the film too far uphill, by a mean 1.6 to 1.9 eV a molecule (47% to 57% of the mean size). Their spread doesn't show this error, and how it's shared among the steps is unknown.", "A random 162 steps were searched again on PET-MAD alone, about three times as hard and from another seed. In rev-vdW-DF2 its top was over 0.1 eV lower (about 14% of a typical barrier) in 24, and that much higher in 11. Only 10 of the lower ones were converged saddles that lead to the products, and those were at most 0.5 eV lower.", "As a test of the program alone, VASP made r²SCAN+rVV10 single points on the same structures for 1099 steps of smaller fragments without spin. Its barriers differed from our DFT code's by a mean 0.004 eV (0.6% of their mean size), and by at most 0.03."], "outcome": "On the lowest proposed path DFT found no saddle, and its start relaxed straight to the products. The top is no stationary point: DFT relaxed it with its reacting coordinates held where PET-MAD's path was highest, and with springs on any other bond within the adsorbate that was about to part.", "top_above_the_reactants_eV": {"rev-vdW-DF2": -0.08, "r²SCAN+rVV10": -0.1, "optB88-vdW": -0.07, "RPBE": -0.11, "range": "0.04 eV, of values near zero (0.03 eV without RPBE)"}, "reaction_energy_eV": {"rev-vdW-DF2": -0.48, "r²SCAN+rVV10": -0.62, "optB88-vdW": -0.42, "RPBE": -0.44, "range": "0.20 eV, 41% of their mean size (0.20 eV without RPBE)", "signs": "agree"}, "rates": {"about": "By transition-state theory, at kT/h over the highest in free energy of the top and the two sides, with no tunnelling, diffusion or count of equivalent paths. Where two fragments meet, a constant is per site, and is to be multiplied by both coverages. The adsorbate's atoms vibrate harmonically on a rigid slab, with imaginary modes and those under 50 cm⁻¹ raised to that, which understates the entropy of what is loosely bound.", "°C": [200, 300, 400], "forward": {"rev-vdW-DF2_zero_point_change_to_the_top_eV": -0.01, "rev-vdW-DF2_prefactor_over_the_top_at_300_°C_per_s": "2.9e+12", "log10_rate_constant_per_s": {"rev-vdW-DF2": [13.0, 13.1, 13.1], "r²SCAN+rVV10": [13.0, 13.1, 13.1], "optB88-vdW": [13.0, 13.1, 13.1], "RPBE": [13.0, 13.1, 13.1], "range": [0.0, 0.0, 0.0], "range_without_RPBE": [0.0, 0.0, 0.0]}}, "backward": {"rev-vdW-DF2_zero_point_change_to_the_top_eV": 0.0, "rev-vdW-DF2_prefactor_over_the_top_at_300_°C_per_s": "2.9e+12", "log10_rate_constant_per_s": {"rev-vdW-DF2": [7.8, 8.8, 9.4], "r²SCAN+rVV10": [6.3, 7.6, 8.4], "optB88-vdW": [8.4, 9.3, 9.8], "RPBE": [8.2, 9.1, 9.7], "range": [2.1, 1.7, 1.4], "range_without_RPBE": [2.1, 1.7, 1.4]}}}, "in_rev-vdW-DF2": {"apart": {"WOF3*": "W to 2 Si and 1 W; F to 1 Si; O to 1 Si", "WOF2*": "W to 4 Si and 2 W; O to 1 Si and 1 W", "F*": "F to 1 Si"}, "along_the_path": {"top": {"eV_against_the_top_on_the_structures_mesh": 0.0, "parting_W1–F3_Å": 2.52, "bonded": "W to 3 Si and 1 W; F to 1 Si; O to 1 Si"}, "after": {"eV_against_the_top_on_the_structures_mesh": -0.21, "parting_W1–F3_Å": 3.1, "bonded": "W to 3 Si and 1 W; F to 1 Si; O to 1 Si"}}, "at_the_top": {"bonds_to_the_slab_Å": {"W1–W(s)": [2.54], "W1–Si(s)": [2.73, 2.79, 3.01], "F3–Si(s)": [1.66], "O5–Si(s)": [1.71]}, "own_bonds_Å": {"W1–F2": 1.88, "W1–F3": 2.52, "W1–F4": 1.9, "W1–O5": 1.87}, "bader_charge_e": -1.48, "bader_charges_e": {"W1": 1.87, "F2": -0.61, "F3": -0.86, "F4": -0.61, "O5": -1.27}, "work_function_eV": {"clean": 4.63, "with_it": 5.0}, "d_band_centre_of_the_bonded_atoms_when_clean_eV": -0.31, "largest_move_of_a_slab_atom_Å": 0.42, "wavenumbers_cm-1": "26i 81 89 101 124 146 181 220 240 267 550 560 589 626 657", "structure_Å": "W1 0.00 0.00 1.40; F2 -1.61 0.57 2.18; F3 -1.56 -1.97 1.64; F4 0.80 -1.39 2.42; O5 1.56 0.99 1.67; W(s) 0.02 -0.49 -1.10; Si(s) -0.86 1.94 -0.41; Si(s) 2.20 0.95 0.08; Si(s) -1.47 -2.23 0.00"}}, "notes": ["Another path has a saddle in rev-vdW-DF2, at +0.58 eV from this top.", "In rev-vdW-DF2, r²SCAN+rVV10, optB88-vdW, RPBE the top lies below the reactants or the products, so the barrier is only the rise to the higher of those."], "run_times": ["a search for a fragment's poses with the learned potential PET-MAD (89 atoms): 938 s on 16 vCPUs (AMD EPYC).", "a search for a step's saddles with the learned potential PET-MAD (89 atoms): 1,452 s on 16 vCPUs (AMD EPYC).", "rev-vdW-DF2 search for a saddle and its ends in our DFT code, with the learned potential PET-MAD choosing the steps, 2 runs (89 atoms): 109 to 930 s each on 16 vCPUs (AMD EPYC, Intel Xeon).", "rev-vdW-DF2 relaxation of a slab in our DFT code (84 atoms): 26 s on 16 vCPUs (AMD EPYC).", "rev-vdW-DF2 single point on a slab in our DFT code, with a search for lower electronic states, 3 runs (84 to 89 atoms): 16 to 306 s each on 16 vCPUs (AMD EPYC).", "r²SCAN+rVV10 single point on a slab in our DFT code, with a search for lower electronic states, 2 runs (84 to 89 atoms): 82 to 173 s each on 16 vCPUs (AMD EPYC).", "optB88-vdW single point on a slab in our DFT code, with a search for lower electronic states, 2 runs (84 to 89 atoms): 29 to 48 s each on 16 vCPUs (AMD EPYC).", "RPBE single point on a slab in our DFT code, with a search for lower electronic states, 2 runs (84 to 89 atoms): 19 to 45 s each on 16 vCPUs (AMD EPYC).", "searches for saddles and their ends with a learned potential, and not DFT (89 atoms): 32 s on one shared H100.", "rev-vdW-DF2 force constants of an adsorbate by finite differences in our DFT code (89 atoms): 538 s on 16 vCPUs (AMD EPYC)."]}